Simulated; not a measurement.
{"formula": "PdRuF6", "space_group": "P-31c", "property": "Bader charges", "method": {"name": "r²SCAN, with Bader's analysis of the density", "program": "our DFT code", "known_error": "In our tests on over 100 crystals, our DFT code's and VASP's mean charges of an element differed by 0.01 e in the median, and by about 0.3 e at most, in perchlorates, where our DFT code's match a calculation with all the electrons."}, "notes": ["A Bader charge is not an oxidation state: in a salt it's usually smaller, and in an alloy it also counts how the atoms share the space.", "Our own script averages the atoms' charges, and gives any maximum of the density on a bond between two like atoms of a non-metal or metalloid to those atoms.", "The remaining notes are on the crystal's structure and ground state.", "r²SCAN can choose the wrong magnetic order, or give one to a crystal that really has none."], "caution": "The crystal's structure or ground state is in some doubt; see the notes after the results.", "values": {"mean_charges_e": {"Pd": 1.37, "Ru": 2.24, "F": -0.6}, "mean_basin_volumes_Å3": {"Pd": 14.8, "Ru": 10.4, "F": 13.1}}, "structure": {"cell": {"a": 4.995, "c": 9.596}, "sites": [["Pd", "2c", "1/3", "2/3", 0.25], ["Ru", "2b", 0, 0, 0], ["F", "12i", 0.0125, 0.317, 0.6182]], "relaxed_in": "r²SCAN", "starting_structure": "a calculated one from the Alexandria database"}, "ground_state": {"method": "r²SCAN", "program": "our DFT code", "energy_above_hull_meV_per_atom": 7, "magnetic_order": "antiferromagnetic", "kind_of_order_is_decided_in_this_method": false}, "notes_on_the_results": {"notes": ["The remaining notes are on the crystal's structure and ground state.", "The crystal lies 7 meV per atom above another structure of this formula, one from Alexandria in space group R-3.", "The magnetic order is undecided, since the states that were compared may fill their orbitals differently.", "In its magnetic order, a distortion strains the crystal by up to 0.4% and shifts atoms by up to 0.05 Å, which is averaged out in the structure that is given.", "Without a U, the gap in r²SCAN of a compound with moments on an open d shell can be several times too narrow.", "The ground state leaves out spin–orbit coupling, which is strong on Ru, and can change or remove the moments, and with them the order and any gap."]}, "run_times": {"this_property": ["Our DFT code, r²SCAN single point with Bader charges (32 atoms, 128 k-points, spin-polarised): 52 s on 16 vCPUs (AMD EPYC)."]}}